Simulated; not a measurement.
{"property": "capture of carriers at a defect's level", "host": "wurtzite GaN", "formula": "GaN", "space_group": "P6_3mc", "defect": "Ga on a site of N", "symbol": "Ga_N", "level": "(0/-1)", "series": ["Capture at the levels of Ga_N in wurtzite GaN", "Capture at the (0/-1) level of Ga_N in wurtzite GaN, alone and with a neighbouring defect", "Capture at the (0/-1) level of defects on a site of N in wurtzite GaN", "Capture at the (0/-1) level of Ga on an anion's site, in several hosts"], "method": "Every value is calculated by DFT, and not measured, in our plane-wave PAW DFT code. Each is under its method's name: the screened hybrid HSE06; DD-r²SCAN, which is r²SCAN with a share of 1/ε∞ = 0.184 of unscreened exact exchange; the middle-range hybrid HISS; or plain r²SCAN, whose gap is too narrow. The cell has 156 sites, on r²SCAN's lattice, with one mean-value k-point and smooth cutoffs centred on 480 eV (HSE06 and HISS) and 510 eV (DD-r²SCAN and r²SCAN). Each charge's start came from a search of many sites, shapes and spins in r²SCAN and HSE06. HSE06 relaxed those starts. To find two states that a downhill path joins, one charge's structure is then given the other charge and relaxed. Each method relaxed both states at those spins, and followed each along the line through the minima, with closed shells kept unpolarised. Lower electronic states were searched for at both minima's structures, and not at the other points. The points take a looser SCF tolerance than the default, which moved a test's energy by under 0.2 meV. Where the carrier leaves its orbital on the defect, the difference of the two curves is extended as a straight line. Levels have Kumagai and Oba's correction (Phys. Rev. B 89, 195205), and count from that method's own band edges. The ions beyond the cell are added, as a second vibration that a point charge displaces, to the relaxation energies, Huang–Rhys factors, light, barriers and cross-sections. Cross-sections follow Alkauskas, Yan and Van de Walle (Phys. Rev. B 90, 075202), on each method's anharmonic curves. All take HSE06's electron–phonon coupling with the bands within 26 meV of the edge, uncorrected for the cell's charge, and a point charge's Sommerfeld factor at HSE06's harmonic mean mass. That analysis is by our own code. There is no spin–orbit coupling, dispersion term, vibrational entropy or narrowing of the gap by vibrations.", "lab_check": {"result": "This kind missed most of the marks that were set before it was compared with measurements. Only its levels passed. The figures are HSE06's, mostly for Si, Ge and GaN, and no gate oxide or silicon nitride was checked.", "levels": "Passed in HSE06 and DD-r²SCAN, and missed in the other two. 55 of 57 were found, and missed by 0.13 eV on average (10% of the gap), and by up to 0.67. DD-r²SCAN's missed by 0.13, HISS's by 0.18 and r²SCAN's by 0.28. Differences within a host missed by 0.14 eV, which is 90% of their mean size, though those over 0.2 eV had the right sign in 93% of pairs. The only three in oxides (Ga₂O₃ and ZnO) were all about 0.4 eV too shallow (34 to 71% of their depth). HSE06's gaps of GaN and AlN are 8% too narrow, and the other hybrids' 5 to 16% too wide. Oxides' gaps may be further off.", "relaxation_energies": "Missed. 20 were too large by 0.17 eV on average (53% of the measured mean), as an offset and not a factor, and the other hybrids' were larger still. In GaN about 0.07 eV of that comes from how the measured ones are defined. Changes within a host were good to 28%, and those over 0.1 eV had the right sign in 96% of pairs. Ten phonon energies were 37% too low, largely as they leave out the ions beyond the cell.", "light": "Missed. All 16 energies were too low, by 0.45 eV on average (17%; DD-r²SCAN's missed by 12% and HISS's by 11%) and by up to 1.3 in ZnO, though changes over 0.2 eV within a host all had the right sign. Ten widths in GaN were within 11% on average, but their order was unreliable.", "cross_sections": "Missed badly. 30 of 44 got a value. The 16 that release under three times their relaxation energy were off by a median factor of 10, and by up to 10⁵. The other 14 were off by a median factor of about 6,000, and by up to 10¹⁰ or more, nearly all too low, as were all 7 at attractive centres.", "barriers": "Missed. The cross-sections' own had a value for only 11, which missed by 0.02 eV on average, or as much as their size. Of the 16 classical barriers on the curves, 8 were under 0.1 eV, and the rest were 0.12 to 2.3 eV. So a high barrier or a small cross-section here doesn't show that the real capture is slow."}, "known_error": "A random sample, of 69 levels of 25 defects, was repeated in HSE06 in a cell about twice as large, at one k-point. In gaps over 2 eV the levels moved by 0.3% of the gap on average, the relaxation energies by 1.5% of their mean and the barriers by 5% of theirs. In narrower gaps those were 1.3%, 7% and 27%, the last mostly in a few cases. Cross-sections typically moved under twofold, but at worst by over 10⁵ (in Ge). By the later, fuller set of those repeats, about one in nine distances between the minima, and one in seven Huang–Rhys factors, moved by 10% or more. Searching 26 crossings in all coordinates changed their barriers by about 20% of their mean, and lowered 5 by over 0.1 eV. In a small cell, VASP's HSE06 repeated 172 sums of the two relaxation energies to 0.3% of their mean in the wider gaps, and to 0.5% in the narrower. In one more it ended in another electronic state, and was 55% higher. A barrier that rests on an extended curve is rough. Searching 47 defects again, with three times the random moves, found a state that was over 0.1 eV lower at 5 of their 154 stable charges (3%), all in oxides.", "definitions": "Q is the mass-weighted distance along the straight line from the higher charge's minimum (x = 0) to the lower's (x = 1). A charge's relaxation energy is its energy at the other's structure above its own minimum. Its phonon energy is from the cell's curvature along Q about that minimum, and its Huang–Rhys factor counts the phonons in its relaxation. A barrier on the curves is the least classical energy at which the two states meet, with the carrier at its band's edge. Tunnelling or a crossing off the line can make a real activation energy far lower, and a repulsive centre's field adds to it. Marcus's is (released − λ)²/4λ, for the mean relaxation energy λ, where the two are within twofold. A capture is inverted if it releases more than the final charge's relaxation energy. Light's energies are vertical ones, between the level and that band's edge. They're given where they lie in the gap and both charges keep the carrier on the defect, and don't show that it glows. A width is at half height, for a Gaussian. It takes one vibration along the line for all those in the cell, and so is narrower than they would give wherever soft and stiff ones both take part. A cross-section is for direct capture by many phonons alone, into one final structure, and is the coefficient over √(3kT/m), with the density-of-states mass. It leaves out capture through excited or hydrogen-like states, other vibrations, Auger capture and light, so a real one can be far larger. The carrier is taken to be in its band, though many oxides trap holes by themselves. A host's atom between the sites, with an empty site beside it, has sometimes just swung aside by about 1 Å, with its bonds whole. A small v is a vacancy.", "notes_with_values_in_HSE06_unless_they_name_another_method": ["Some of these results are doubtful; see the notes after them."], "band_gap_eV": {"HSE06": 3.21, "DD-r²SCAN": 3.69, "HISS": 4.06, "r²SCAN": 2.36}, "level_above_valence_band_eV": {"HSE06": 2.64, "DD-r²SCAN": 2.88, "HISS": 3.05, "r²SCAN": 2.07}, "distance_between_the_minima_u½Å": {"HSE06": 1.83, "DD-r²SCAN": 1.76, "HISS": 1.76, "r²SCAN": 1.75}, "longest_move_of_an_atom_Å": {"HSE06": 0.11, "DD-r²SCAN": 0.11, "HISS": 0.11, "r²SCAN": 0.1}, "part_of_each_relaxation_energy_from_ions_beyond_the_cell_eV": 0.14, "states": [{"charge": 0, "net_spin_μB": 2, "structure_in_HSE06": "One Ga lies on a 4-fold site of N, with 4 Ga at 2.22 to 2.30 Å.", "relaxation_energy_eV": {"HSE06": 0.54, "DD-r²SCAN": 0.55, "HISS": 0.59, "r²SCAN": 0.49}, "phonon_energy_meV": {"HSE06": 31, "DD-r²SCAN": 33, "HISS": 35, "r²SCAN": 31}, "Huang_Rhys_factor": {"HSE06": 14.0, "DD-r²SCAN": 14.0, "HISS": 14.0, "r²SCAN": 13.0}}, {"charge": -1, "net_spin_μB": 1, "structure_in_HSE06": "One Ga lies on a 4-fold site of N, with 4 Ga at 2.21 to 2.26 Å.", "relaxation_energy_eV": {"HSE06": 0.53, "DD-r²SCAN": 0.54, "HISS": 0.59, "r²SCAN": 0.48}, "phonon_energy_meV": {"HSE06": 32, "DD-r²SCAN": 33, "HISS": 35, "r²SCAN": 31}, "Huang_Rhys_factor": {"HSE06": 14.0, "DD-r²SCAN": 14.0, "HISS": 14.0, "r²SCAN": 12.0}}], "electron_capture": {"reaction": "Ga_N(0) + e⁻ → Ga_N(-1)", "centre": "neutral", "energy_released_eV": {"HSE06": 0.57, "DD-r²SCAN": 0.81, "HISS": 1.01, "r²SCAN": 0.29}, "barrier_rests_on_an_extended_curve_in": "HSE06, DD-r²SCAN and HISS", "barrier_on_the_curves_eV": {"HSE06": 0.0, "DD-r²SCAN": 0.04, "HISS": 0.07, "r²SCAN": 0.02}, "Marcus's_barrier_eV": {"HSE06": 0.0, "DD-r²SCAN": 0.03, "HISS": 0.08, "r²SCAN": 0.02}, "emitted_light_eV": {"DD-r²SCAN": 0.27, "HISS": 0.42}, "absorbed_light_that_frees_the_carrier_eV": {"HSE06": 1.11, "DD-r²SCAN": 1.36, "HISS": 1.6, "r²SCAN": 0.78}, "doubts_on_the_cross_section": "The coupling along the line is very weak, as it is where symmetry forbids it, so other vibrations, or a band just past the edge, may carry the capture.", "direct_multiphonon_cross_section_at_300_K_cm²": {"HSE06": 7.5e-17, "DD-r²SCAN": 3.1e-17, "HISS": 1.3e-17, "r²SCAN": 2.9e-17}, "its_range_among_the_hybrids_in_decades": 0.8, "in_HSE06": {"coupling_eV_per_u½Å": 0.0039, "coupling_taken_at": "Ga_N(-1)", "Sommerfeld_factor_at_300_K": 1.0, "coefficient_at_300_K_cm³_per_s": 2e-09, "cross_section_cm²": {"150 K": 1.2e-16, "450 K": 5.5e-17}, "its_activation_energy_near_300_K_eV": -0.02}}, "hole_capture": {"reaction": "Ga_N(-1) + h⁺ → Ga_N(0)", "centre": "attractive", "energy_released_eV": {"HSE06": 2.64, "DD-r²SCAN": 2.88, "HISS": 3.05, "r²SCAN": 2.07}, "barrier_rests_on_an_extended_curve_in": "HSE06, DD-r²SCAN, HISS and r²SCAN", "barrier_on_the_curves_eV": {"DD-r²SCAN": "over 2.5", "HISS": "over 2.5"}, "Marcus's_barrier_eV": {"HSE06": 2.09, "DD-r²SCAN": 2.5, "HISS": "over 2.5", "r²SCAN": 1.3}, "emitted_light_eV": {"HSE06": 2.11, "DD-r²SCAN": 2.33, "HISS": 2.46, "r²SCAN": 1.58}, "its_width_at_0_K_eV": {"HSE06": 0.37, "DD-r²SCAN": 0.38, "HISS": 0.4, "r²SCAN": 0.36}, "absorbed_light_that_frees_the_carrier_eV": {"HSE06": 3.17, "DD-r²SCAN": 3.42, "HISS": 3.64}, "doubts_on_the_cross_section": "In HSE06 the capture releases over three times its relaxation energy, where one vibration gives far too little, and other routes usually take over. An attractive centre often captures much faster through its hydrogen-like states.", "direct_multiphonon_cross_section_at_300_K_cm²": {"HSE06": "under 1e-24", "DD-r²SCAN": "under 1e-24", "HISS": "under 1e-24", "r²SCAN": 1.3e-23}, "in_HSE06": {"coupling_eV_per_u½Å": 0.016, "coupling_taken_at": "Ga_N(0)", "Sommerfeld_factor_at_300_K": 12.0}}, "agreement_between_methods": {"the_level_lies": {"in the gap's upper half": "HSE06, DD-r²SCAN, HISS and r²SCAN"}, "the_lower_barrier_on_the_curves_is": {"the electron's": "HSE06, DD-r²SCAN, HISS and r²SCAN"}, "the_electron's_capture_is": {"inverted": "HSE06, DD-r²SCAN and HISS", "not inverted": "r²SCAN"}, "the_hole's_capture_is": {"inverted": "HSE06, DD-r²SCAN, HISS and r²SCAN"}, "range_of_λ_among_the_hybrids_as_percent_of_its_mean": 10}, "atoms_in_HSE06": {"orbital_that_takes_the_carrier": "By Löwdin's projections at x = 0.5 and one k-point, which can make like atoms differ, it has 37% on Ga1 (mostly p), 12% on Ga5 (mostly p), 11% on Ga3 (mostly p), 6% on N1 (mostly p) and 6% on N3 (mostly p), and 6% on the half of the atoms that is furthest from the defect.", "bonds_and_near_distances_that_change_most_Å_from_0_to_-1": ["Ga5–Ga1 2.301 → 2.217", "Ga3–Ga1 2.295 → 2.223", "Ga5–N4 1.935 → 1.986", "Ga3–N2 1.941 → 1.989", "Ga5–N5 1.920 → 1.966", "Ga3–N6 1.919 → 1.963"], "columns": "atom | place at x = 0, in Å from the defect's middle | move to x = 1, in Å | moments at x = 0 and 1, in μB | Bader charges likewise", "nearest_atoms": ["Ga1 | 0.00 0.00 0.00 | -0.03 -0.01 0.04 | 0.60 0.29 | -0.41 -0.53", "Ga2 | -0.01 0.01 -2.22 | -0.03 -0.03 0.05 | 0.03 0.02 | 1.24 1.20", "Ga5 | -1.84 1.05 0.89 | 0.07 0.05 -0.05 | 0.20 0.06 | 1.34 1.20", "N1 | -1.64 2.81 0.09 | -0.04 0.09 -0.01 | 0.07 0.00 | -1.67 -1.69", "N2 | -1.62 -2.81 0.09 | 0.01 -0.01 0.00 | 0.07 0.05 | -1.67 -1.67", "N3 | 1.61 -2.82 0.09 | 0.06 -0.08 -0.01 | 0.07 0.00 | -1.67 -1.68", "N4 | -3.26 0.01 0.09 | -0.01 0.02 0.01 | 0.07 0.04 | -1.67 -1.67", "N5 | -1.66 0.95 2.80 | -0.01 0.01 0.00 | 0.03 0.01 | -1.68 -1.69", "N6 | -0.01 -1.91 2.81 | 0.01 -0.01 -0.01 | 0.03 0.01 | -1.68 -1.68"]}, "curves_in_HSE06": {"columns": "x | Q in u½Å | the cell's energy in eV above its own minimum, of Ga_N(0) | of Ga_N(-1). Brackets mark a point that the curve leaves out, as one charge's electrons are changing their state there or before it, and a dash one that wasn't obtained.", "points": ["-2.66 | -4.86 | 2.536 | –", "-1.91 | -3.50 | 1.385 | –", "-1.24 | -2.27 | 0.595 | –", "-0.60 | -1.09 | 0.139 | (0.790)", "0.00 | 0.00 | 0.000 | 0.387", "0.25 | 0.46 | 0.025 | 0.221", "0.50 | 0.91 | 0.098 | 0.099", "0.75 | 1.37 | 0.221 | 0.025", "1.00 | 1.83 | 0.393 | 0.000", "1.59 | 2.91 | (0.845) | 0.143", "2.21 | 4.04 | – | 0.602", "2.85 | 5.20 | – | 1.399", "3.51 | 6.42 | – | 2.596"]}, "host_crystal": {"primitive_cell_Å": ["3.1839 0.0000 0.0000", "-1.5920 2.7574 0.0000", "0.0000 0.0000 5.1846"], "supercell_matrix": [[3, -1, 1], [-2, -3, 2], [1, -2, -2]], "nearest_image_Å": 12.6, "means_over_directions_in_r²SCAN": {"optical_permittivity": 5.43, "static_permittivity": 9.95, "mean_longitudinal_optical_phonon_meV": 91}, "masses_of_one_band_and_valley_in_HSE06": {"electron": {"density_of_states": 0.2, "harmonic_mean": 0.2}, "hole": {"density_of_states": 1.4, "harmonic_mean": 0.51}}}, "notes_on_the_results": {"notes_with_values_in_HSE06_unless_they_name_another_method": ["In HISS the carrier changes its orbital on the defect between the minima. The curves keep to one orbital, so barriers beyond that change are less sure."]}, "run_times": ["HSE06 relaxation and search for lower electronic states in our DFT code, 3 runs (156 atoms): 31 to 37 s each on one H200.", "HSE06 in our DFT code: both charges' relaxations, the points of both curves, and the searches for lower electronic states (156 atoms): 202 s on one H200.", "HSE06 relaxation of the perfect supercell, and band edges in the primitive cell, in our DFT code (156 atoms): 19 s on one H200.", "HSE06 electron–phonon couplings with the band edges in our DFT code (156 atoms): 147 s on one H200.", "DD-r²SCAN in our DFT code: both charges' relaxations, the points of both curves, and the searches for lower electronic states (156 atoms): 269 s on one H200.", "DD-r²SCAN relaxation of the perfect supercell, and band edges in the primitive cell, in our DFT code (156 atoms): 17 s on one H200.", "HISS in our DFT code: both charges' relaxations, the points of both curves, and the searches for lower electronic states (156 atoms): 295 s on one H200.", "HISS relaxation of the perfect supercell, and band edges in the primitive cell, in our DFT code (156 atoms): 28 s on one H200.", "r²SCAN in our DFT code: both charges' relaxations, the points of both curves, and the searches for lower electronic states (156 atoms): 815 s on 32 vCPUs (AMD EPYC).", "r²SCAN relaxation of the perfect supercell, and band edges in the primitive cell, in our DFT code (156 atoms): 12 s on one H200."]}